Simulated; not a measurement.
{"material": "ZrO2 with Al on 6.25% of the cation sites and Cl on 3.12% of the anion sites, stress-free", "series": ["ZrO2 with 2 Al on cation sites and 2 X on anion sites, in a cell of 32 formula units, stress-free: the element X changes", "Fluorite oxides with 2 Al on cation sites and 2 Cl on anion sites, in a cell of 32 formula units, stress-free: the host changes", "ZrO2 with n Al on cation sites and n Cl on anion sites, in a cell of 32 formula units, stress-free: the number n changes", "ZrO2 with 2 X on cation sites and 2 Cl on anion sites, in a cell of 32 formula units, stress-free: the element X changes"], "method": "Plane-wave PAW DFT in our DFT code, with static nuclei, in a neutral periodic cell of 32 formula units, Zr30Al2O62Cl2. Structures were searched with the learned potential PET-MAD, which also proposed the steps, and relaxed on r²SCAN+rVV10's forces at the k-point (¼, ¼, ¼). Values in r²SCAN, PBEsol and LDA are each relaxed again in that functional, on its own lattice, and HSE06's are single points on the r²SCAN+rVV10 structures. Energies, gaps and charges are taken on four k-points that include Γ, after a search for lower electronic states, which also tries spin in the main method, and in the others if the gap is narrow. A gap is between the last filled and the first empty level there, a defect's included. The smooth cutoff is centred at 570 eV, or 510 eV in HSE06. The cell's edges are free and its angles held. The polar phase's long axis is a, its polar and spacer layers alternate along b, and its polar axis is c. Space groups are those of the pure oxides. The starting state was tested for a plateau by relaxing its atoms further, towards 0.001 eV/Å, and then its cell if they moved, and any fall of over 0.5 meV per formula unit was kept. The reversed states and any minimum on a route weren't tested so. The cations are in one fixed quasi-random arrangement. VASP 6.6.1 repeated the r²SCAN+rVV10 points at (¼, ¼, ¼) and 600 eV. Coordinations are Hoppe's effective ones, with their weighted bond lengths. The dopants' and vacancies' sites aren't searched again in the reversed state, so it can differ in energy. Uniform reversal is a climbing elastic band on which the rows of anions along c are held in step, as is the ions' net shift along a and b. The atoms are otherwise free. A barrier is its top over the starting state. That top wasn't tested for a second unstable direction, so a lower way may lie beside it. The polarisation is half the charge that a reversal moves along c, by Berry phases. Those phases, and the images' and the reversed state's energies, are at (¼, ¼, ¼). The steepest slope is the field along c at which the band's own path would run downhill throughout. Nothing is relaxed in a field, so it only estimates the intrinsic coercive field. Real films switch by nuclei and moving walls, at lower fields. The free path holds no atoms, and its barrier depends on the cell's size. It was searched with PET-MAD, on which its way between the saddles rests. The other methods have only the saddle that is highest in the main one.", "known_errors": ["The checks against measurements give mean differences, for r²SCAN+rVV10 unless another method is named. Our marks were set beforehand. A value's is in brackets, and changes between compositions or stresses have to be within 50% of their size, with 80% going the right way.", "The polarisation by the tetragonal route, against spontaneous ones inferred from Y-doped HfO2 films: 12% off on 3 values (mark 20%). This met our marks.", "That polarisation, against √3 times the remanent one of (111) HfO2 films with Ce, Y or Zr: 2.1 times as large on 5 values (mark 20%); the changes are 46% off; 2 of 2 go the right way. This missed our marks. A remanent value counts only the part of a film that is polar and switches.", "The steepest slope of a uniform reversal's energy against its polarisation, on the route where it's least, against the coercive fields along c of (111) HfO2 films with Ce, Y or Zr: 7.7 times as large on 5 values (mark 50%). This missed our marks. Films switch by nuclei and moving walls.", "Barriers have no measured values. Other dopants weren't checked, nor the effects of vacancies or strain.", "VASP's r²SCAN+rVV10 differs by 4% on 22 barriers (of 74 meV per formula unit on average).", "In undoped crystals, on 24 barriers (of 106 meV per formula unit on average), the differences from the RPA are 5% for r²SCAN+rVV10, 7% for r²SCAN, 5% for PBEsol, 9% for LDA and 12% for HSE06.", "The free path is searched twice, the second time harder, and the lower sound one is kept. ", "Our DFT code warns that the Berry phases' mesh is coarse, but 2×2×4 k-points changed 15 polarisations by 0.3% at most.", "Another quasi-random arrangement of the dopants changed 48 uniform barriers by 11% on average, and 37 meV per formula unit at most."], "starting_state": {"r²SCAN+rVV10": {"a_b_c_A": [5.326, 5.066, 5.098], "volume_per_cation_site_A3": 34.39, "by_element": {"Al": {"coordination": 5.3, "bond_A": 1.926, "bader_charge_e": 2.58}, "Zr": {"coordination": 6.4, "bond_A": 2.138, "bader_charge_e": 2.69}, "O": {"coordination": 3.2, "bond_A": 2.12, "bader_charge_e": -1.36}, "Cl": {"coordination": 2.7, "bond_A": 2.411, "bader_charge_e": -0.77}}, "mean_anion_shifts_from_fluorite_A": {"tetragonal_along_a": 0.391, "polar_along_c": 0.232, "antipolar_along_c": 0.27}}, "gap_eV": {"r²SCAN+rVV10": 4.31, "HSE06": 5.41}}, "uniform_reversal": {"by the tetragonal structure": {"motion": "The threefold oxygens go back through their fluorite sites, and the same layers end polar.", "no_band_to_a_reversed_state": "In r²SCAN+rVV10 the reversed state relaxed to a structure nearer to the tetragonal phase. It ended 0.20 Å rms from the pure tetragonal phase, with 1 atom over 0.7 Å from its sites, and 5% of the way to the antipolar phase.", "barrier_to_the_tetragonal_phase_meV_per_formula_unit": {"r²SCAN+rVV10": 25.6, "HSE06": 25.3, "r²SCAN+rVV10 in VASP": 25.5}, "r²SCAN+rVV10": {"tetragonal_minimum": "yes", "anions'_mean_travel_against_the_cations_A": 0.249, "effective_charge_of_an_anion_over_that_travel_e": -1.87, "images": {"charge_switched_uC_per_cm2": [0.0, 6.1, 11.7, 17.1, 23.1, 33.0, 43.4], "energy_meV_per_formula_unit": [0.0, 5.3, 15.3, 22.9, 25.6, 19.9, 12.6], "largest_force_left_eV_per_A": 0.05}}, "top": {"r²SCAN+rVV10": {"a_b_c_A": [5.306, 5.099, 5.103], "volume_per_cation_site_A3": 34.52, "by_element": {"Al": {"coordination": 4.4, "bond_A": 1.857, "bader_charge_e": 2.58}, "Zr": {"coordination": 6.0, "bond_A": 2.128, "bader_charge_e": 2.69}, "O": {"coordination": 3.0, "bond_A": 2.104, "bader_charge_e": -1.36}, "Cl": {"coordination": 3.1, "bond_A": 2.483, "bader_charge_e": -0.76}}, "mean_anion_shifts_from_fluorite_A": {"tetragonal_along_a": 0.352, "polar_along_c": 0.096, "antipolar_along_c": 0.127}}, "gap_eV": {"r²SCAN+rVV10": 4.27, "HSE06": 5.37}}}, "with the layers changing roles": {"motion": "The spacer layers turn polar as the polar ones turn into spacers. Halfway is the Pbcn structure, or the tetragonal one where the antipolar shift vanishes.", "no_band_to_a_reversed_state": "In r²SCAN+rVV10 the reversed state relaxed to a structure nearer to the tetragonal phase. It ended 0.29 Å rms from the pure tetragonal phase, with 2 atoms over 0.7 Å from its sites, and 14% of the way to the polar phase."}, "across the cation planes": {"motion": "The threefold oxygens go on through a plane of cations, by the Pbcm structure. That moves charge the opposite way to the other two routes.", "barrier_meV_per_formula_unit": {"r²SCAN+rVV10": 119.6, "r²SCAN": 136.7, "PBEsol": 123.2, "LDA": 114.4, "HSE06": 153.8, "r²SCAN+rVV10 in VASP": 120.4}, "polarisation_uC_per_cm2": {"r²SCAN+rVV10": 73.7, "r²SCAN": 76.2, "PBEsol": 73.0, "LDA": 71.7}, "steepest_slope_as_a_field_there_and_back_MV_per_cm": {"r²SCAN+rVV10": [16.4, 16.4], "r²SCAN": [18.0, 18.1], "PBEsol": [16.0, 16.0], "LDA": [15.5, 15.6]}, "reversed_state's_energy_meV_per_formula_unit": {"r²SCAN+rVV10": 0.2, "r²SCAN": 0.3, "PBEsol": 0.3, "LDA": 0.3}, "r²SCAN+rVV10": {"anions'_mean_travel_against_the_cations_A": 0.811, "effective_charge_of_an_anion_over_that_travel_e": -1.95, "images": {"charge_switched_uC_per_cm2": [0.0, 9.1, 16.9, 24.7, 38.7, 55.3, 73.8, 92.2, 108.8, 122.8, 130.5, 138.3, 147.3], "energy_meV_per_formula_unit": [0.0, 11.6, 38.9, 51.8, 71.8, 104.5, 119.6, 104.3, 71.5, 51.6, 38.7, 11.6, 0.2], "largest_force_left_eV_per_A": 0.04}}, "top": {"r²SCAN+rVV10": {"a_b_c_A": [5.316, 5.017, 5.014], "volume_per_cation_site_A3": 33.43, "by_element": {"Al": {"coordination": 4.3, "bond_A": 1.863, "bader_charge_e": 2.58}, "Zr": {"coordination": 6.1, "bond_A": 2.131, "bader_charge_e": 2.67}, "O": {"coordination": 3.0, "bond_A": 2.099, "bader_charge_e": -1.35}, "Cl": {"coordination": 2.1, "bond_A": 2.407, "bader_charge_e": -0.8}}, "mean_anion_shifts_from_fluorite_A": {"tetragonal_along_a": 0.389, "polar_along_c": 0.627, "antipolar_along_c": 0.627}}, "gap_eV": {"r²SCAN+rVV10": 4.09, "HSE06": 5.16}}}}, "lowest_free_path_found": {"search": "PET-MAD relaxed 2 paths, towards 1 reversed state. The one that was kept, by its r²SCAN+rVV10 top, began as the route across the cation planes, taken by single rows of oxygen. It has 6 high summits in PET-MAD, of which r²SCAN+rVV10 refined 1.", "barrier_meV_per_formula_unit": {"r²SCAN+rVV10": 52.4, "r²SCAN": 61.5, "PBEsol": 50.6, "LDA": 46.2, "HSE06": 70.3, "r²SCAN+rVV10 in VASP": 53.1}, "r²SCAN+rVV10": {"barrier_eV_per_cell": 1.68, "barrier_over_the_lowest_uniform_one": 0.44, "rows_of_oxygen_at_the_top": {"under a fifth of the way": 4, "on their way": 4, "over four fifths of the way": 0}}, "top": {"r²SCAN+rVV10": {"a_b_c_A": [5.292, 5.032, 5.076], "volume_per_cation_site_A3": 33.78, "by_element": {"Al": {"coordination": 4.7, "bond_A": 1.902, "bader_charge_e": 2.58}, "Zr": {"coordination": 6.5, "bond_A": 2.143, "bader_charge_e": 2.68}, "O": {"coordination": 3.2, "bond_A": 2.12, "bader_charge_e": -1.35}, "Cl": {"coordination": 2.6, "bond_A": 2.444, "bader_charge_e": -0.78}}, "mean_anion_shifts_from_fluorite_A": {"tetragonal_along_a": 0.383, "polar_along_c": 0.459, "antipolar_along_c": 0.475}}, "gap_eV": {"r²SCAN+rVV10": 4.26, "HSE06": 5.33}}}, "changes": {"from": "ZrO2, stress-free", "the barrier to uniform reversal across the cation planes, in meV per formula unit": {"r²SCAN+rVV10": -9.5, "r²SCAN": -5.7, "PBEsol": -11.6, "LDA": -16.3, "HSE06": -10.0, "methods_agree_on_the_sign": "yes"}, "the barrier on the lowest free path found, in meV per formula unit": {"r²SCAN+rVV10": 10.2, "r²SCAN": 20.7, "PBEsol": 9.0, "LDA": 7.9, "HSE06": 29.4, "methods_agree_on_the_sign": "yes", "note": "The two paths lead to different reversed states, by different routes, which the methods can rank differently. The two paths differ in kind, as only one has its rows in step at its top."}, "the polarisation that reverses across the cation planes, in μC/cm²": {"r²SCAN+rVV10": 7.2, "r²SCAN": 8.4, "PBEsol": 6.8, "LDA": 5.6, "methods_agree_on_the_sign": "yes"}}, "r²SCAN+rVV10_structure_at_the_top_across_the_cation_planes": {"cell_A": [[10.632, 0.0, 0.0], [0.0, 10.034, 0.0], [0.0, 0.0, 10.029]], "fractional_positions": {"Al": "0.0034 0.0828 0.9727; 0.2465 0.5828 0.2242", "Zr": "0.0216 0.9960 0.4751; 0.9841 0.2437 0.2331; 0.9807 0.2370 0.7101; 0.0197 0.5118 0.9720; 0.0228 0.4959 0.4660; 0.9849 0.7340 0.2377; 0.9838 0.7293 0.7102; 0.2302 0.0118 0.2250; 0.2270 0.9959 0.7309; 0.2650 0.2340 0.9592; 0.2661 0.2294 0.4868; 0.2282 0.4959 0.7219; 0.2657 0.7437 0.9638; 0.2691 0.7370 0.4869; 0.5153 0.0065 0.9702; 0.5160 0.0066 0.4719; 0.4939 0.2311 0.2219; 0.4882 0.2340 0.7214; 0.5099 0.5093 0.9725; 0.5136 0.5059 0.4664; 0.4871 0.7434 0.2195; 0.4866 0.7326 0.7199; 0.7399 0.0093 0.2246; 0.7362 0.0058 0.7306; 0.7627 0.2434 0.9774; 0.7633 0.2327 0.4771; 0.7346 0.5065 0.2265; 0.7339 0.5066 0.7249; 0.7559 0.7311 0.9749; 0.7617 0.7341 0.4755", "O": "0.1182 0.1491 0.0942; 0.1280 0.1558 0.3511; 0.1243 0.1478 0.6010; 0.1124 0.1532 0.8476; 0.0347 0.4338 0.2510; 0.1964 0.4188 0.5009; 0.0442 0.4292 0.7123; 0.1903 0.4225 0.9317; 0.1317 0.6492 0.1027; 0.1375 0.6532 0.3493; 0.1256 0.6478 0.5958; 0.1219 0.6557 0.8459; 0.0596 0.9226 0.2654; 0.2056 0.9292 0.4850; 0.0533 0.9188 0.6964; 0.2152 0.9338 0.9459; 0.3727 0.1117 0.0982; 0.3744 0.1088 0.3458; 0.3776 0.0954 0.6010; 0.3795 0.1046 0.8471; 0.4435 0.3255 0.4797; 0.3074 0.3163 0.7236; 0.4399 0.3305 0.9745; 0.3724 0.6108 0.0995; 0.3738 0.6149 0.3464; 0.3774 0.5954 0.5986; 0.3757 0.6041 0.8473; 0.3066 0.8336 0.2147; 0.4484 0.8259 0.4833; 0.3087 0.8192 0.7166; 0.4506 0.8248 0.9791; 0.6257 0.1508 0.0974; 0.6257 0.1537 0.3482; 0.6253 0.1456 0.5990; 0.6265 0.1561 0.8505; 0.5506 0.4266 0.2274; 0.6935 0.4250 0.4625; 0.5548 0.4261 0.7297; 0.6951 0.4335 0.9724; 0.6242 0.6510 0.0995; 0.6234 0.6560 0.3464; 0.6246 0.6457 0.5978; 0.6242 0.6535 0.8487; 0.5548 0.9335 0.2250; 0.6951 0.9261 0.4674; 0.5563 0.9250 0.7346; 0.6993 0.9266 0.9692; 0.8775 0.1109 0.0975; 0.8742 0.1041 0.3496; 0.8724 0.0954 0.5985; 0.8760 0.1149 0.8505; 0.7993 0.3247 0.2183; 0.9412 0.3193 0.4805; 0.8015 0.3259 0.7138; 0.9432 0.3336 0.9823; 0.8772 0.6118 0.0987; 0.8703 0.6046 0.3497; 0.8722 0.5954 0.5959; 0.8754 0.6087 0.8510; 0.8100 0.8306 0.2227; 0.9425 0.8163 0.4735; 0.8063 0.8253 0.7174", "Cl": "0.2788 0.3610 0.2177; 0.9711 0.8610 0.9794"}}, "run_times": ["tighter r²SCAN+rVV10 relaxations of the phases in our DFT code, 13 runs (96 atoms): 54 to 231 s each on 8 vCPUs (AMD EPYC 9755).", "one route's r²SCAN+rVV10 relaxations and elastic bands in our DFT code, with starts and steps from PET-MAD, 3 runs (96 atoms): 270 to 1,001 s each on 8 vCPUs (AMD EPYC 9755).", "a search for paths with PET-MAD, and its r²SCAN+rVV10 saddles in our DFT code, 2 runs (96 atoms): 680 to 730 s each on 16 vCPUs (Intel Xeon 6975P-C).", "r²SCAN+rVV10 single points in our DFT code, with a search for lower electronic states and Bader charges (96 atoms): 1,644 s on 8 vCPUs (AMD EPYC 9755).", "the phases, bands and saddle relaxed again in r²SCAN, in our DFT code, with steps from PET-MAD (96 atoms): 706 s on 8 vCPUs (AMD EPYC 9755).", "tighter r²SCAN relaxations of the phases in our DFT code (96 atoms): 201 s on 8 vCPUs (AMD EPYC 9755).", "r²SCAN single points in our DFT code, with a search for lower electronic states (96 atoms): 529 s on 8 vCPUs (AMD EPYC 9755).", "the phases, bands and saddle relaxed again in PBEsol, in our DFT code, with steps from PET-MAD (96 atoms): 587 s on 8 vCPUs (AMD EPYC 9755).", "tighter PBEsol relaxations of the phases in our DFT code (96 atoms): 211 s on 8 vCPUs (AMD EPYC 9755).", "PBEsol single points in our DFT code, with a search for lower electronic states (96 atoms): 123 s on 8 vCPUs (AMD EPYC 9755).", "the phases, bands and saddle relaxed again in LDA, in our DFT code, with steps from PET-MAD (96 atoms): 632 s on 8 vCPUs (AMD EPYC 9755).", "tighter LDA relaxations of the phases in our DFT code (96 atoms): 192 s on 8 vCPUs (AMD EPYC 9755).", "LDA single points in our DFT code, with a search for lower electronic states (96 atoms): 110 s on 8 vCPUs (AMD EPYC 9755).", "HSE06 single points in our DFT code, with a search for lower electronic states (96 atoms): 51 s on one H100.", "r²SCAN+rVV10 single points in our DFT code, with a search for lower electronic states and Berry phases (96 atoms): 988 s on 8 vCPUs (AMD EPYC 9755).", "r²SCAN single points in our DFT code, with a search for lower electronic states and Berry phases (96 atoms): 583 s on 8 vCPUs (AMD EPYC 9755).", "PBEsol single points in our DFT code, with a search for lower electronic states and Berry phases (96 atoms): 226 s on 8 vCPUs (AMD EPYC 9755).", "LDA single points in our DFT code, with a search for lower electronic states and Berry phases (96 atoms): 170 s on 8 vCPUs (AMD EPYC 9755).", "r²SCAN+rVV10 single points in our DFT code, with a search for lower electronic states, 2 runs (96 atoms): 188 to 289 s each on 8 vCPUs (AMD EPYC 9755)."]}